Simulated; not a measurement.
{"formula": "Ba4Cu2O7", "space_group": "P2_1/c", "property": "electronic permittivity and Born charges", "method": {"name": "HSE06 perturbation theory, with the ions held, on the structure from r²SCAN", "program": "dft", "known_error": "In our tests of HSE06 on 19 crystals without moments, the electronic permittivity was typically 2% from the measured one, and at worst 35% too low."}, "notes": ["The indices and the reflectance, at normal incidence, hold well below the gap and above the vibrations, and the polarisability is by Clausius and Mossotti's relation. A single permittivity is a mean over directions, and the single index and the reflectance follow from the mean electronic permittivity. The principal indices are listed lowest first, and the birefringence is their spread.", "Tensors have x along a and y in the plane of a and b, and a Born tensor is that of the atom at its site's listed position, with a row for each direction of the field. An element's sites are numbered in the structure's order.", "The structure's stability wasn't tested in HSE06.", "The remaining notes are on the crystal's structure and ground state.", "In our tests on oxides and fluorides of Cu or Ag that is beyond divalent, the gap in r²SCAN was typically 45 to 65% narrower than HSE06's, which may itself be too wide."], "caution": "Some of these results are doubtful; see the notes after them.", "values": {"electronic_permittivity": 5.0, "refractive_index": 2.24, "principal_refractive_indices": [2.211, 2.211, 2.286], "birefringence": 0.075, "reflectance_below_the_gap": 0.146, "electronic_polarisability_Å3_per_formula_unit": 28.5, "electronic_permittivity_tensor": [[5.18, 0, 0.12], [0, 4.89, 0], [0.12, 0, 4.93]], "born_charges_e": [{"site": "Ba1", "mean": 2.77, "tensor": [[2.73, 0.06, 0.08], [-0.12, 2.76, -0.77], [0.16, 0.08, 2.83]]}, {"site": "Ba2", "mean": 2.78, "tensor": [[2.91, 0.09, 0], [-0.42, 2.76, 0.44], [-0.08, 0, 2.68]]}, {"site": "Cu", "mean": 1.87, "tensor": [[2.12, 0.42, 0.13], [0.36, 1.64, -0.67], [0.13, -0.93, 1.87]]}, {"site": "O1", "mean": -2.66, "tensor": [[-1.64, 0.72, 0.82], [0.38, -3.15, -0.75], [0.81, -1.6, -3.18]]}, {"site": "O2", "mean": -1.69, "tensor": [[-1.15, 0, 0.32], [0.02, -2.19, -0.1], [0.33, -0.02, -1.73]]}, {"site": "O3", "mean": -2.21, "tensor": [[-2.97, 0.05, -0.39], [0.29, -1.7, -0.23], [-0.42, -0.23, -1.95]]}, {"site": "O4", "mean": -2.2, "tensor": [[-2.81, -0.17, -0.55], [0.2, -1.7, 0.5], [-0.54, 0.17, -2.1]]}]}, "structure": {"cell": {"a": 7.016, "b": 5.73, "c": 11.353, "beta": 113.91}, "sites": [["Ba", "4e", 0.2869, 0.2407, 0.9387], ["Ba", "4e", 0.2871, 0.7361, 0.7051], ["Cu", "4e", 0.0002, 0.7451, 0.3838], ["O", "2a", 0, 0, 0], ["O", "4e", -0.0001, 0.0201, 0.7232], ["O", "4e", 0.2938, 0.2399, 0.6851], ["O", "4e", 0.2943, 0.743, 0.9616]], "relaxed_in": "r²SCAN", "starting_structure": "a guess, made by putting other elements into another crystal's structure, and relaxing or resizing it with learned potentials"}, "ground_state": {"method": "r²SCAN", "program": "dft", "energy_above_hull_meV_per_atom": 0, "magnetic_order": "none"}, "notes_on_the_results": {"notes": ["Where the gap without exact exchange is narrow or closed, as it is here, HSE06's electronic permittivity can be far off."]}, "run_times": {"this_property": ["HSE06 single point (26 atoms, 24 k-points): 44 s on 16 vCPUs (AMD EPYC).", "HSE06 DFPT permittivity and Born charges with their ground state (26 atoms, 24 k-points): 31 min on 32 vCPUs (AMD EPYC).", "Together these used 17 vCPU-hours."]}}